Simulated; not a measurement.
{"material": "amorphous SiO₂/largely crystalline HfO₂ with an oxide layer of 75% Ga and 25% Be", "family": "dipole layers between amorphous silica and largely crystalline hafnia", "design": {"dopant": "Be", "codopant": "Ga", "share": 75}, "added_cations_1e14_per_cm2": {"Be": 1.81, "Ga": 5.44}, "method": "Learned potentials made this structure. NEP89 quenched the two films, and PET-MAD relaxed them, and then, with every mass set to 25 u, melted the middle of the stack at 5000 K, held it at 3200 K for 4.5 ps, cooled it to 1400 K in 9 ps and then to 100 K, and relaxed it. r²SCAN at 500 eV (PAW, Γ point, dipole correction) then relaxed it for up to 12 steps, towards 0.12 eV/Å. Atoms tagged 0 stayed where the potentials put them, and those tagged 2 moved as one body. The undoped stacks' and crystalline oxides' values were calculated beforehand in the DFT code, with the same PAW files. A threshold shift is the vacuum step of a blank, which is the same stack with a layer of HfO₂, less this stack's.", "check_against_measurements": "This method missed its check: for six elements, differences between mean shifts were 0.32 V off, where 0.25 was allowed and predicting no change gives 0.44. That supports a large change's direction, and not its size. The other quantities are unchecked. No measured shift was compared for Be. No measured shift was compared for Ga.", "limits": "There is no silicon channel, gate metal or fixed charge, and the layer was put at the interface by hand. The potentials have no explicit long-range electrostatics. PET-MAD's energies favour large dipoles more than r²SCAN's do, so it probably exaggerates differences between layers. The slab's free faces can set its gap. The melt's height is fixed by an assumed volume for each oxide, which the added thickness mostly repeats.", "note": "This is one small glass. Its step scatters from glass to glass by 0.6 to 1.2 V, depending on the layer, so only the mean of many is a prediction. A state's shares are as the DFT code divides it among the atoms, and another division would give other shares.", "zero_of_the_shifts": "The blank only adds HfO₂ to HfO₂, which should shift nothing, yet its vacuum step lies 0.26 ± 0.05 V from that of the stack with no layer, for an unknown cause. So the zero of these shifts is unsure by about that much, and those from the blank were mostly more negative than the measured ones.", "threshold_shift_of_all_cells_V": {"mean": 0.163, "standard_error": 0.08, "cells": 128, "mean_from_the_stack_with_no_layer": 0.428}, "r2SCAN": {"vacuum_step_hafnia_less_silica_eV": -1.264, "slab_gap_eV": 3.395, "highest_filled_state_shares": {"O": 0.95, "Si": 0.0, "Hf": 0.05, "Ga": 0.0, "Be": 0.0}, "lowest_empty_state_shares": {"O": 0.52, "Si": 0.04, "Hf": 0.04, "Ga": 0.39, "Be": 0.01}, "threshold_shift_V": -0.151, "largest_force_left_eV_per_angstrom": 0.048, "dopants": {"Be": {"effective_coordination_number": 2.96, "oxygen_bond_angstrom": 1.532, "share_of_its_oxygens_on_Si": 0.2, "share_of_its_oxygens_on_Hf": 0.8}, "Ga": {"effective_coordination_number": 3.95, "oxygen_bond_angstrom": 1.864, "share_of_its_oxygens_on_Si": 0.5, "share_of_its_oxygens_on_Hf": 0.55}}, "Si_O_Si_bridges": 43, "oxygens_on_one_Si": 10, "O_O_bonds": 0}, "structure_from_the_learned_potentials": {"cell_angstrom": [10.5, 10.5, 28.0], "elements": "O O O O O Si Si O Si Si Si O Si Si O O O Si O Si Si O O Si Si Si O O O O O Si O O O O O O O O Si O O O Si O O O O O O O O Si O O O Si Si O Si Si Si O Si O Si O O O O O Hf O O O Hf O Hf O O O O O O O Hf O O O Hf Hf O O O O Hf O O O O O O Hf Hf O Hf O Hf O O Hf O O Hf Hf O O Hf O Hf O Hf O Hf O Hf O O Hf O Hf O O Hf O O O O O O O Hf Hf O Ga Ga Ga O O O Be O O Be O Ga Ga O O O Ga O", "tags": "1010110000001111001011010011000100110011101000010101110010110100101101102112222212121122122122212121111111122221112221122112111222121212212112111111111111111111111", "positions_angstrom": [[6.293, 10.493, 15.012], [6.463, 9.793, 5.11], [9.165, 4.667, 10.089], [7.145, 3.904, 5.491], [4.865, 4.716, 12.559], [9.41, 0.777, 8.902], [5.062, 9.721, 5.948], [4.737, 3.018, 6.034], [2.286, 0.317, 6.028], [1.471, 7.931, 7.297], [6.609, 5.971, 8.383], [3.157, 4.156, 7.764], [1.855, 5.371, 12.013], [9.501, 7.036, 12.284], [1.18, 8.061, 8.894], [1.933, 4.2, 13.195], [5.326, 6.929, 8.009], [5.747, 4.28, 6.226], [2.663, 6.699, 12.312], [3.699, 2.698, 7.224], [0.446, 8.746, 10.163], [4.74, 2.6, 11.059], [3.79, 0.089, 5.392], [5.656, 3.393, 12.137], [8.681, 3.822, 6.059], [6.807, 9.943, 8.377], [10.141, 10.074, 9.709], [4.18, 8.34, 11.05], [4.597, 8.189, 5.838], [6.177, 4.528, 7.777], [0.676, 4.201, 8.403], [3.917, 1.83, 9.919], [8.748, 3.639, 7.679], [8.982, 10.395, 5.171], [0.275, 5.886, 12.555], [6.811, 5.895, 9.959], [1.889, 9.407, 6.739], [8.011, 6.479, 7.663], [9.802, 2.188, 9.596], [7.78, 0.663, 8.892], [2.123, 4.008, 9.105], [4.516, 2.015, 8.443], [5.687, 10.259, 12.163], [9.978, 0.842, 7.387], [9.97, 1.032, 5.771], [5.452, 10.163, 7.487], [8.366, 7.775, 5.348], [2.441, 2.552, 9.795], [2.732, 6.909, 7.045], [1.58, 8.962, 11.287], [0.962, 0.732, 5.164], [3.369, 6.086, 17.137], [3.946, 0.259, 10.244], [2.877, 8.288, 12.01], [9.45, 2.54, 5.412], [2.49, 1.681, 6.901], [8.235, 6.042, 12.119], [7.912, 9.303, 5.689], [5.055, 9.681, 10.817], [6.235, 9.3, 9.747], [9.066, 6.73, 6.403], [7.819, 5.057, 10.904], [4.341, 6.862, 6.699], [4.889, 5.607, 5.794], [10.175, 2.001, 14.013], [9.337, 5.275, 5.721], [9.724, 3.668, 8.95], [3.147, 9.044, 13.366], [0.046, 7.358, 6.733], [2.052, 4.971, 10.46], [9.863, 7.746, 10.884], [7.828, 9.237, 7.323], [9.729, 9.447, 21.35], [3.456, 1.118, 14.184], [4.806, 4.039, 17.164], [0.342, 0.697, 21.07], [7.06, 7.696, 22.441], [5.909, 2.446, 22.88], [4.47, 2.445, 21.36], [3.101, 9.438, 22.823], [1.024, 9.904, 15.59], [0.657, 5.947, 22.886], [9.507, 3.537, 14.064], [5.91, 5.95, 22.88], [9.46, 5.833, 19.075], [9.678, 2.388, 19.101], [7.061, 4.197, 22.446], [3.1, 5.941, 22.834], [3.907, 9.489, 19.154], [0.342, 4.195, 21.073], [9.726, 2.447, 21.353], [3.364, 7.584, 18.64], [3.064, 0.695, 20.875], [5.589, 4.195, 21.064], [3.1, 2.437, 22.839], [3.722, 9.029, 16.077], [9.728, 5.947, 21.349], [4.314, 2.464, 19.238], [0.657, 2.444, 22.89], [7.117, 2.521, 18.911], [1.308, 5.623, 15.648], [4.396, 0.82, 17.172], [6.394, 5.147, 14.76], [5.687, 2.294, 17.548], [0.211, 6.145, 17.485], [9.207, 5.797, 15.158], [0.19, 9.403, 17.289], [5.591, 7.693, 21.055], [4.472, 5.943, 21.36], [3.067, 7.683, 20.874], [8.348, 2.45, 22.818], [5.446, 6.01, 16.53], [5.269, 7.666, 17.755], [4.313, 5.919, 19.352], [1.809, 7.692, 22.459], [1.807, 4.192, 22.466], [8.317, 4.197, 20.861], [1.385, 7.871, 17.956], [7.951, 4.238, 15.449], [8.317, 0.701, 20.861], [7.058, 0.697, 22.443], [7.276, 5.006, 17.259], [3.112, 0.824, 18.719], [8.348, 9.447, 22.811], [3.244, 4.35, 18.622], [2.194, 2.736, 17.85], [8.345, 0.694, 18.808], [3.064, 4.184, 20.882], [0.658, 9.444, 22.887], [4.474, 9.443, 21.352], [9.003, 0.952, 14.197], [1.809, 0.693, 22.461], [9.54, 9.644, 19.125], [0.345, 7.697, 21.065], [8.435, 4.146, 18.727], [5.909, 9.447, 22.873], [8.349, 5.95, 22.813], [1.246, 0.469, 18.159], [8.319, 7.694, 20.858], [6.839, 0.125, 17.645], [9.743, 3.982, 17.068], [5.587, 0.697, 21.058], [0.403, 2.234, 17.292], [5.559, 9.326, 16.614], [7.101, 3.741, 11.462], [7.87, 0.808, 15.595], [0.229, 5.007, 14.294], [2.656, 9.882, 14.863], [4.125, 5.997, 14.887], [9.345, 0.712, 16.919], [6.747, 7.752, 15.739], [2.832, 5.941, 15.693], [7.206, 2.458, 16.108], [1.519, 5.287, 18.657], [5.07, 5.342, 13.888], [9.558, 7.853, 16.68], [5.308, 0.761, 13.596], [8.492, 7.534, 15.174], [0.829, 2.275, 15.245], [0.705, 1.733, 12.808], [5.94, 2.446, 13.417], [2.201, 2.342, 13.668], [9.248, 7.98, 13.548]]}, "structure_after_r2SCAN": {"cell_angstrom": [10.5, 10.5, 28.0], "elements": "O O O O O Si Si O Si Si Si O Si Si O O O Si O Si Si O O Si Si Si O O O O O Si O O O O O O O O Si O O O Si O O O O O O O O Si O O O Si Si O Si Si Si O Si O Si O O O O O Hf O O O Hf O Hf O O O O O O O Hf O O O Hf Hf O O O O Hf O O O O O O Hf Hf O Hf O Hf O O Hf O O Hf Hf O O Hf O Hf O Hf O Hf O Hf O O Hf O Hf O O Hf O O O O O O O Hf Hf O Ga Ga Ga O O O Be O O Be O Ga Ga O O O Ga O", "tags": "1010110000001111001011010011000100110011101000010101110010110100101101102112222212121122122122212121111111122221112221122112111222121212212112111111111111111111111", "positions_angstrom": [[6.511, 10.591, 14.892], [6.463, 9.793, 5.11], [9.216, 4.702, 10.054], [7.145, 3.904, 5.491], [5.028, 4.82, 12.462], [9.41, 0.78, 8.903], [5.062, 9.721, 5.948], [4.737, 3.018, 6.034], [2.286, 0.317, 6.028], [1.471, 7.931, 7.297], [6.609, 5.971, 8.383], [3.157, 4.156, 7.764], [1.963, 5.406, 11.93], [9.59, 7.023, 12.194], [1.226, 8.079, 8.887], [2.104, 4.246, 13.103], [5.326, 6.929, 8.009], [5.747, 4.28, 6.226], [2.766, 6.719, 12.264], [3.699, 2.698, 7.224], [0.466, 8.753, 10.139], [4.705, 2.654, 11.068], [3.79, 0.089, 5.392], [5.724, 3.444, 12.062], [8.681, 3.822, 6.059], [6.807, 9.943, 8.377], [10.155, 10.08, 9.698], [4.198, 8.368, 10.986], [4.597, 8.189, 5.838], [6.177, 4.528, 7.777], [0.676, 4.201, 8.403], [3.914, 1.854, 9.92], [8.748, 3.639, 7.679], [8.982, 10.395, 5.171], [0.39, 5.905, 12.454], [6.846, 5.924, 9.956], [1.889, 9.407, 6.739], [8.011, 6.479, 7.663], [9.805, 2.192, 9.596], [7.779, 0.667, 8.887], [2.13, 4.01, 9.08], [4.516, 2.015, 8.443], [5.773, 10.264, 12.115], [9.978, 0.842, 7.387], [9.97, 1.032, 5.771], [5.452, 10.163, 7.487], [8.366, 7.775, 5.348], [2.431, 2.554, 9.779], [2.732, 6.909, 7.045], [1.582, 8.947, 11.287], [0.962, 0.732, 5.164], [3.628, 6.295, 16.981], [3.976, 0.29, 10.255], [2.918, 8.308, 11.969], [9.45, 2.54, 5.412], [2.49, 1.681, 6.901], [8.326, 6.012, 12.101], [7.912, 9.303, 5.689], [5.086, 9.696, 10.794], [6.255, 9.282, 9.731], [9.066, 6.73, 6.403], [7.869, 5.068, 10.867], [4.341, 6.862, 6.699], [4.889, 5.607, 5.794], [10.373, 2.086, 13.884], [9.337, 5.275, 5.721], [9.733, 3.665, 8.939], [3.231, 9.046, 13.322], [0.046, 7.358, 6.733], [2.147, 5.019, 10.38], [9.884, 7.704, 10.769], [7.828, 9.237, 7.323], [10.046, 9.653, 21.178], [3.615, 1.163, 14.068], [5.036, 4.225, 16.977], [0.659, 0.903, 20.898], [7.377, 7.902, 22.269], [6.226, 2.653, 22.708], [4.786, 2.651, 21.189], [3.418, 9.644, 22.651], [1.174, 10.019, 15.423], [0.974, 6.153, 22.714], [9.721, 3.632, 13.961], [6.226, 6.156, 22.708], [9.742, 6.02, 18.902], [9.974, 2.573, 18.956], [7.378, 4.404, 22.274], [3.417, 6.148, 22.662], [4.239, 9.697, 18.968], [0.659, 4.401, 20.902], [10.043, 2.653, 21.181], [3.64, 7.791, 18.469], [3.381, 0.901, 20.703], [5.906, 4.401, 20.892], [3.418, 2.643, 22.667], [3.91, 9.19, 16.047], [10.045, 6.153, 21.177], [4.618, 2.661, 19.068], [0.974, 2.65, 22.718], [7.409, 2.708, 18.726], [1.58, 5.774, 15.5], [4.684, 1.024, 17.002], [6.641, 5.298, 14.593], [5.95, 2.515, 17.379], [0.488, 6.333, 17.322], [9.47, 5.931, 15.078], [0.428, 9.56, 17.169], [5.908, 7.899, 20.883], [4.789, 6.149, 21.188], [3.384, 7.889, 20.702], [8.665, 2.657, 22.646], [5.71, 6.204, 16.374], [5.553, 7.837, 17.63], [4.599, 6.116, 19.18], [2.126, 7.898, 22.288], [2.124, 4.398, 22.294], [8.634, 4.403, 20.689], [1.64, 8.049, 17.806], [8.178, 4.388, 15.303], [8.634, 0.907, 20.689], [7.375, 0.904, 22.272], [7.513, 5.153, 17.112], [3.398, 1.025, 18.552], [8.665, 9.654, 22.639], [3.514, 4.555, 18.465], [2.464, 2.912, 17.735], [8.611, 0.897, 18.653], [3.382, 4.391, 20.71], [0.975, 9.651, 22.715], [4.791, 9.649, 21.18], [9.199, 1.042, 14.067], [2.126, 0.899, 22.29], [9.822, 9.852, 18.979], [0.662, 7.904, 20.894], [8.724, 4.335, 18.564], [6.226, 9.653, 22.702], [8.666, 6.157, 22.641], [1.553, 0.625, 17.959], [8.636, 7.901, 20.686], [7.119, 0.288, 17.492], [9.999, 4.127, 16.912], [5.904, 0.903, 20.887], [0.676, 2.398, 17.157], [5.773, 9.518, 16.534], [7.16, 3.712, 11.336], [8.082, 0.928, 15.472], [0.461, 5.084, 14.221], [2.831, 9.967, 14.786], [4.387, 6.196, 14.734], [9.602, 0.913, 16.783], [6.971, 7.898, 15.618], [3.098, 6.137, 15.538], [7.434, 2.602, 15.916], [1.788, 5.472, 18.494], [5.308, 5.497, 13.754], [9.783, 8.019, 16.552], [5.464, 0.822, 13.514], [8.709, 7.665, 15.068], [1.052, 2.374, 15.106], [0.886, 1.81, 12.669], [6.026, 2.523, 13.348], [2.383, 2.393, 13.536], [9.395, 8.034, 13.409]]}, "run_times": ["melt and quench of 2 cells with the learned potential PET-MAD, 64 runs (163 atoms): 2,956 to 6,486 s each on 4 vCPUs (AMD EPYC).", "r²SCAN relaxation, 128 runs (163 atoms): 114 to 1,093 s each on 16 vCPUs (AMD EPYC, Intel Xeon).", "HSE06 single point, 4 runs (163 atoms): 380 to 1,127 s each on 16 vCPUs (AMD EPYC, Intel Xeon)."]}